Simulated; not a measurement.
{"formula": "As3SI7", "space_group": "Cm", "property": "electric field gradients and quadrupole couplings", "method": {"name": "r²SCAN+rVV10", "program": "dft", "known_error": "In our tests on 74 crystals, 83 quadrupole couplings of various elements lay typically 10% from the measured ones, and within 25% four times in five, though small ones can be far off."}, "notes": ["The gradients are for atoms at rest. Vzz is the tensor's principal value of largest size. A coupling is the size of eQVzz/h, for the isotope's tabulated quadrupole moment Q (Stone, IAEA, INDC(NDS)-0833, 2021). A site's number counts its element's sites in the structure's order.", "Spin–orbit coupling is left out, which can move the gradients at and beside I. In our tests it moved some heavy elements' by next to nothing, and Bi's in Bi₂Se₃ by over half.", "The remaining notes are on the crystal's structure and ground state.", "The gap of a halide in r²SCAN+rVV10 is typically 25 to 35% too narrow, by our tests.", "With spin–orbit coupling a gap in r²SCAN+rVV10 is usually too narrow, so it needn't be nearer the real one than the gap without."], "values": {"sites": {"As1": {"Vzz_1e21_V_per_m2": 4.96, "asymmetry": 0.58, "isotope": "75As", "quadrupole_coupling_size_MHz": 37.3, "highest_NQR_line_MHz": 19.7}, "As2": {"Vzz_1e21_V_per_m2": -4.81, "asymmetry": 0.15, "isotope": "75As", "quadrupole_coupling_size_MHz": 36.1, "highest_NQR_line_MHz": 18.1}, "S": {"Vzz_1e21_V_per_m2": -10.2, "asymmetry": 0.66, "isotope": "33S", "quadrupole_coupling_size_MHz": 17.1, "highest_NQR_line_MHz": 9.14}, "I1": {"Vzz_1e21_V_per_m2": 44.6, "asymmetry": 0.1, "Vzz_axis": "along c (towards a neighbouring As)", "isotope": "127I", "quadrupole_coupling_size_MHz": 741, "highest_NQR_line_MHz": 222}, "I2": {"Vzz_1e21_V_per_m2": -52.3, "asymmetry": 0.6, "Vzz_axis": "at 89° to its shortest bond (to As)", "isotope": "127I", "quadrupole_coupling_size_MHz": 870, "highest_NQR_line_MHz": 246}, "I3": {"Vzz_1e21_V_per_m2": -54.1, "asymmetry": 0.69, "Vzz_axis": "along c", "isotope": "127I", "quadrupole_coupling_size_MHz": 901, "highest_NQR_line_MHz": 251}, "I4": {"Vzz_1e21_V_per_m2": 69.8, "asymmetry": 0.47, "Vzz_axis": "towards a neighbouring As", "isotope": "127I", "quadrupole_coupling_size_MHz": 1161, "highest_NQR_line_MHz": 335}, "I5": {"Vzz_1e21_V_per_m2": 70.6, "asymmetry": 0.55, "Vzz_axis": "towards a neighbouring As", "isotope": "127I", "quadrupole_coupling_size_MHz": 1174, "highest_NQR_line_MHz": 335}}}, "structure": {"cell": {"a": 14.296, "b": 8.032, "c": 9.742, "beta": 136.56}, "sites": [["As", "2a", 0, 0, 0], ["As", "4b", 0.2446, 0.2787, 0.9717], ["S", "2a", 0.9012, 0, 0.1625], ["I", "2a", 0.0062, 0, 0.7187], ["I", "2a", 0.4304, 0, 0.2206], ["I", "2a", 0.5184, 0, 0.7256], ["I", "4b", 0.1768, 0.2452, 0.2321], ["I", "4b", 0.2558, 0.2471, 0.7124]], "relaxed_in": "r²SCAN+rVV10", "starting_structure": "a calculated one from the Alexandria database"}, "ground_state": {"method": "r²SCAN+rVV10", "program": "dft", "energy_above_hull_meV_per_atom": 35, "magnetic_order": "none"}, "notes_on_the_results": {"notes": ["By Löwdin's projections, I3's p orbital along the axis of Vzz holds 1.95 electrons, and the two across it 1.57 each on average; I4's p orbital along the axis of Vzz holds 1.37 electrons, and the two across it 1.88 each on average; I5's p orbital along the axis of Vzz holds 1.36 electrons, and the two across it 1.86 each on average. These counts move charge from anions to cations, so they compare only between sites with like neighbours, and to about 0.03 electron. In our tests such counts followed large changes of a gradient, but not always those of about 10%."]}, "run_times": {"this_property": ["r²SCAN+rVV10 single point with electric field gradients (11 atoms, 96 k-points): 32 s on 16 vCPUs (Intel Xeon).", "r²SCAN+rVV10 single point (11 atoms, 96 k-points): 46 s on 16 vCPUs (Intel Xeon).", "Together these used 21 vCPU-minutes."]}}